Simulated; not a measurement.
{"material": "amorphous Zr₅₇Al₄₃ oxide", "family": "amorphous high-κ oxides", "design": {"base": "Zr", "second": "Al", "second_percent": 43, "third": null, "third_percent": 0, "fourth": null, "fourth_percent": 0, "nitrogen": 0}, "nominal_atomic_percent": {"Al": 15.44, "O": 64.09, "Zr": 20.47}, "method": "One cell of this glass, which learned potentials quenched from the melt and DFT then relaxed. One cell's values scatter about the glass's. Springs kept the hot anions from pairing. So fast a quench leaves more disorder than a real glass has, and the composition may really crystallise or unmix. VASP then calculated the cells in r²SCAN+rVV10 at one k-point, without spin. A cell counts as relaxed if no force is over 0.15 eV/Å. A learned potential proposes how the ions follow a strain or a field, and directions in which it slides are pinned. That can leave one cell's modulus a fifth too high. The moduli are Voigt's averages, an upper bound. Neighbours are counted within 1.32 times the cation's usual distance to its three nearest anions, and their means are over the cations. The mean bond length averages each kind of bond's median. The formation energy is from the elements' crystals and molecules, whose runs had their own cutoff and k-meshes, with no correction. The electrons' responses are plain r²SCAN's. The spectrum is of independent electrons on a finer mesh, with the empty bands raised by HSE06's shift. Tauc's line is fitted where α is 30,000 to 200,000 per cm, and no gap is given where it ends well below the cells' lowest transitions. The index is at 633 nm, from ε∞ in a finite field, with that spectrum's dispersion.", "check_against_measurements": {"summary": "Against measurements on dense films and bulk glasses of oxides and oxynitrides, this method's mean error, and its root-mean-square error in a change, were: density 1% low and 5% (45 cases); Young's modulus 18% low and 21% (29 cases); index 1% high and 3% (34 cases); dielectric constant κ 3% low and 37% (76 cases); Tauc gap 13% low and 23% (31 cases, and 1 with no value). Over amorphous materials of all sorts, they were 1% high and 2% for 50 bond lengths, and 1% high and 13% for 53 coordination numbers. No formation energy or thermal conductivity was compared.", "properties": {"density": {"bar": "met", "least_change_taken_as_resolved": "12%"}, "Young's modulus": {"bar": "missed, with an error in a change of 21% (23% among films), against a bar of 11% and 64% for predicting no change", "least_change_taken_as_resolved": "26%"}, "refractive index": {"bar": "missed, with an error in a change of 4.1% among films, against a bar of 3.5% and 19% for predicting no change", "least_change_taken_as_resolved": "7%"}, "dielectric constant κ": {"bar": "missed, with an error in a change of 37% (45% among films), against a bar of 15% and 90% for predicting no change", "least_change_taken_as_resolved": "57%"}, "Tauc gap": {"bar": "missed, with an error in a change of 23%, against a bar of 9% and 39% for predicting no change", "least_change_taken_as_resolved": "26%"}, "mean bond length": {"bar": "missed, with an error in a change of 2.7% among films, against a bar of 2% and 22% for predicting no change", "least_change_taken_as_resolved": "4%"}, "mean coordination number": {"bar": "missed, with an error in a change of 13% (15% among films), against a bar of 10% and 69% for predicting no change", "least_change_taken_as_resolved": "17%"}}}, "known_limit": "In the comparison with measurements, five of nine films with much La or Zr had a calculated κ of 1.6 to 1.8 times the measured one, though two of LaLuO₃ had a third too little. So a rise in κ that comes from adding either may not be real.", "atoms_in_the_cell": {"Al": 16, "O": 66, "Zr": 21}, "density_g_per_cm3": 4.621, "youngs_modulus_gpa": 148.617, "mean_coordination": 5.622, "mean_bond_length_angstrom": 2.009, "formation_energy_ev_per_atom": -3.473, "static_dielectric_constant": 16.002, "refractive_index": 2.0, "tauc_gap_ev": 5.37, "bulk_modulus_gpa": 121.577, "shear_modulus_gpa": 57.325, "electronic_dielectric_constant": 3.889, "hse06_gap_between_levels_at_gamma_ev": 5.386, "failures": [], "structure_from_the_learned_potential": {"cubic_cell_side_angstrom": 10.708, "positions_angstrom": {"Al": [[4.558, 3.491, 7.79], [7.545, 1.775, 8.61], [0.0, 1.278, 3.03], [5.917, 9.989, 0.635], [2.008, 9.998, 6.879], [5.32, 4.935, 2.555], [2.639, 10.197, 3.584], [0.523, 7.568, 3.946], [3.201, 7.134, 4.325], [8.002, 6.374, 1.568], [4.398, 8.361, 6.357], [9.754, 8.574, 6.623], [1.387, 3.454, 8.086], [9.866, 2.09, 9.961], [5.808, 0.669, 3.286], [3.673, 1.524, 5.398]], "O": [[2.693, 2.601, 4.386], [4.42, 8.521, 4.577], [10.259, 8.371, 10.418], [5.792, 2.384, 8.583], [6.677, 9.791, 3.454], [8.761, 9.918, 5.596], [4.936, 9.859, 7.146], [7.631, 4.693, 5.99], [4.016, 0.477, 3.037], [0.455, 5.923, 0.103], [6.275, 6.202, 1.703], [5.582, 4.992, 8.207], [2.696, 8.414, 6.897], [9.454, 0.782, 8.447], [8.852, 5.139, 2.508], [3.682, 1.952, 7.124], [8.446, 5.834, 8.108], [3.232, 1.497, 0.341], [7.164, 1.984, 3.387], [0.877, 2.379, 9.449], [5.379, 1.312, 4.995], [7.384, 9.298, 10.628], [8.11, 1.257, 10.382], [6.826, 3.822, 0.57], [3.895, 6.479, 5.994], [0.27, 9.92, 6.763], [8.034, 7.686, 2.732], [6.158, 0.778, 1.456], [9.695, 7.628, 4.985], [2.156, 8.46, 3.39], [5.864, 7.61, 7.119], [0.137, 2.67, 6.944], [4.864, 9.884, 9.883], [4.999, 8.718, 1.473], [6.549, 4.605, 3.858], [10.496, 8.778, 2.742], [8.707, 3.161, 8.923], [3.044, 3.873, 8.783], [2.643, 0.021, 5.358], [1.975, 4.358, 6.525], [8.293, 6.28, 10.594], [4.598, 3.358, 2.43], [2.189, 9.257, 0.205], [2.758, 6.74, 9.045], [4.515, 5.193, 0.152], [0.125, 7.382, 7.48], [8.033, 2.201, 6.58], [5.688, 7.386, 9.741], [1.973, 3.907, 1.225], [5.059, 3.811, 6.065], [9.197, 0.499, 2.621], [0.323, 4.966, 8.346], [8.656, 8.664, 8.184], [4.337, 6.252, 3.305], [0.494, 6.321, 2.669], [6.832, 6.984, 4.867], [10.697, 1.397, 4.809], [1.602, 6.684, 5.044], [1.533, 0.556, 2.596], [2.514, 0.039, 8.42], [10.009, 4.679, 5.248], [2.715, 6.871, 1.001], [0.378, 3.056, 3.049], [9.633, 3.033, 0.808], [10.544, 0.457, 0.066], [6.861, 0.137, 8.381]], "Zr": [[0.035, 4.54, 1.678], [8.458, 5.849, 4.4], [5.799, 5.756, 6.244], [8.735, 9.482, 3.578], [6.656, 2.933, 5.087], [6.537, 8.84, 8.522], [2.643, 5.097, 10.403], [0.925, 7.866, 1.19], [6.347, 5.407, 10.04], [4.679, 0.622, 8.386], [1.793, 0.514, 10.241], [7.669, 2.29, 1.381], [1.909, 6.4, 7.102], [0.899, 3.346, 5.098], [9.089, 10.012, 9.888], [9.899, 6.625, 9.219], [9.664, 0.851, 6.437], [9.188, 4.186, 7.261], [3.833, 7.98, 10.502], [3.017, 2.301, 2.228], [5.837, 7.857, 3.16]]}}, "structure_relaxed_by_dft": {"cubic_cell_side_angstrom": 10.694, "positions_angstrom": {"Al": [[4.519, 3.506, 7.787], [7.518, 1.801, 8.584], [0.009, 1.268, 3.038], [5.912, 9.973, 0.667], [1.999, 9.99, 6.87], [5.345, 4.865, 2.335], [2.649, 10.148, 3.578], [0.539, 7.535, 3.945], [3.231, 7.054, 4.29], [8.042, 6.41, 1.521], [4.396, 8.365, 6.328], [9.743, 8.58, 6.614], [1.363, 3.475, 8.083], [9.822, 2.101, 9.938], [5.804, 0.639, 3.309], [3.643, 1.529, 5.404]], "O": [[2.666, 2.588, 4.379], [4.407, 8.484, 4.543], [10.221, 8.345, 10.409], [5.764, 2.405, 8.591], [6.674, 9.746, 3.44], [8.732, 9.912, 5.599], [4.902, 9.865, 7.142], [7.585, 4.677, 5.935], [4.023, 0.423, 3.016], [0.489, 5.9, 0.082], [6.313, 6.254, 1.625], [5.533, 4.994, 8.28], [2.692, 8.406, 6.875], [9.424, 0.823, 8.442], [8.882, 5.167, 2.44], [3.657, 1.972, 7.123], [8.424, 5.882, 7.996], [3.261, 1.488, 0.307], [7.201, 1.902, 3.43], [0.856, 2.404, 9.442], [5.338, 1.33, 4.978], [7.37, 9.275, 10.632], [8.074, 1.265, 10.373], [6.797, 3.839, 0.718], [3.925, 6.473, 5.989], [0.261, 9.937, 6.769], [8.04, 7.654, 2.747], [6.149, 0.78, 1.476], [9.705, 7.647, 4.975], [2.153, 8.421, 3.375], [5.855, 7.639, 7.131], [0.12, 2.683, 6.934], [4.88, 9.883, 9.883], [4.969, 8.709, 1.473], [6.646, 4.574, 3.693], [10.485, 8.752, 2.728], [8.662, 3.197, 8.919], [3.023, 3.899, 8.799], [2.639, 0.011, 5.346], [1.974, 4.354, 6.531], [8.279, 6.24, 10.526], [4.66, 3.252, 2.547], [2.141, 9.27, 0.192], [2.804, 6.715, 9.04], [4.537, 5.023, 0.393], [0.149, 7.403, 7.472], [7.983, 2.224, 6.578], [5.636, 7.35, 9.748], [2.004, 3.877, 1.258], [5.051, 3.857, 6.076], [9.197, 0.488, 2.607], [0.273, 4.966, 8.308], [8.638, 8.68, 8.168], [4.372, 6.186, 3.241], [0.53, 6.296, 2.657], [6.805, 6.946, 4.868], [10.677, 1.4, 4.811], [1.628, 6.63, 5.026], [1.546, 0.551, 2.601], [2.511, 0.044, 8.407], [9.975, 4.688, 5.23], [2.743, 6.88, 0.984], [0.326, 3.051, 3.053], [9.611, 3.026, 0.798], [10.514, 0.469, 0.061], [6.843, 0.157, 8.361]], "Zr": [[0.042, 4.518, 1.656], [8.418, 5.814, 4.341], [5.836, 5.773, 6.345], [8.729, 9.458, 3.586], [6.601, 2.978, 5.014], [6.515, 8.848, 8.539], [2.677, 5.093, 10.456], [0.917, 7.855, 1.186], [6.32, 5.391, 10.108], [4.67, 0.647, 8.396], [1.773, 0.545, 10.211], [7.678, 2.258, 1.436], [1.937, 6.401, 7.098], [0.889, 3.359, 5.083], [9.069, 10.013, 9.877], [9.883, 6.618, 9.172], [9.614, 0.87, 6.425], [9.147, 4.187, 7.224], [3.797, 8.042, 10.468], [3.064, 2.252, 2.223], [5.831, 7.802, 3.133]]}}, "run_times": ["melt and quench on the learned potential PET-MAD-S 1.6 (with VASP's single points, to correct its pressure), 6 runs (103 atoms): 2,852 to 9,627 s each on 4 vCPUs (AMD EPYC, Intel Xeon).", "r²SCAN+rVV10 relaxation in VASP, 6 runs (103 atoms): 255 to 843 s each on 16 vCPUs (AMD EPYC, Intel Xeon).", "r²SCAN response to a field in VASP, 4 runs (103 atoms): 920 to 2,273 s each on 16 vCPUs (AMD EPYC, Intel Xeon).", "r²SCAN+rVV10 force constants in VASP, 4 runs (103 atoms): 579 to 1,008 s each on 16 vCPUs (AMD EPYC).", "r²SCAN+rVV10 elastic constants in VASP, 6 runs (103 atoms): 752 to 1,471 s each on 16 vCPUs (AMD EPYC, Intel Xeon).", "HSE06 levels in VASP, 4 runs (103 atoms): 160 to 267 s each on 16 vCPUs (AMD EPYC, Intel Xeon).", "r²SCAN optical spectrum in VASP, 4 runs (103 atoms): 547 to 759 s each on 16 vCPUs (AMD EPYC, Intel Xeon)."]}